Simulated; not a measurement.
{"property": "core-level binding energies and their shifts (XPS)", "surface": "hydroxylated α-Al₂O₃(0001), with 15.3 bridging OH per nm²", "species": "InEt3 (triethylindium), adsorbed whole. Its In is bonded to 1 O of the surface.", "structure_from": "r²SCAN+rVV10 in our DFT code relaxed it, after a search with a learned potential. It's the lowest structure found in which the adsorbate stays whole, and its reactions, which may lead lower, weren't searched for. In that functional it lies at -1.42 eV from the clean slab and the free adsorbate.", "series": ["Core levels after adsorption of compounds of In on hydroxylated α-Al₂O₃(0001), with 15.3 bridging OH per nm², changing the ligands", "Core levels after adsorption of the compounds MEt3 on hydroxylated α-Al₂O₃(0001), with 15.3 bridging OH per nm², changing the central atom M", "Core levels after adsorption of InEt3 on hydroxylated crystalline oxides, changing the oxide", "Core levels after adsorption of InEt3 on the metals, nitrides and oxides that meet in selective deposition, changing the surface"], "slab": "The slab was cut from the bulk crystal, with 4 Al–O₃–Al layers, of which the lowest is held. Each outer Al was replaced by three H. Its back is bare and relaxed. Here its cell has 49 Al, 84 O, 36 H, In and 6 C in all, on 1.37 nm², which makes 0.73 of the added species per nm².", "definition": "A binding energy is the energy that takes one electron out of that atom's core shell, with the other electrons relaxed and the nuclei held, as in the main line of an X-ray photoelectron spectrum (XPS). It counts from the clean face's vacuum level, with the substrate's own lines held where they are on the clean face, as spectra are aligned in practice. A measured spectrum counts from the sample's Fermi level, and so lies several eV lower, so it's the distances between the lines here, the substrate's included, that compare with one. A shift is this line less the other, so that a positive one is a higher binding energy. Its initial-state part is the change in the depth of the shell's Kohn–Sham level without a hole, and its final-state part is the rest, which is negative where the hole is better screened. Satellites, multiplets and vibrations are left out.", "method": "Plane-wave PAW DFT in VASP 6.6.1, in r²SCAN, HSE06 and PBEsol, all on that one structure, with a cutoff of 450 eV, real-space projectors, Gaussian smearing of 0.05 eV, the Γ point, and the Coulomb kernel cut off across the vacuum. The PAW files are Al_GW, O, H, In_d and C. Each energy is the difference of two self-consistent total energies, with and without the hole (ΔSCF). The hole is spherical and has no spin, and the rest of the core is frozen. The runs have no spin. The electron leaves the slab. Our own classical correction turns the thin slab, with a hole in every cell, into a thick solid with one hole. It treats the hole as a charge in a layered dielectric (after Komsa and Pasquarello, Phys. Rev. Lett. 110, 095505, 2013), whose permittivity is the slab's own answer to a field in r²SCAN. With a hole the bands' fillings are held, with few or no empty bands, so VASP's warnings of too few bands and of their order are expected. The energy is minimised until a step gains under 3 meV, or for at most 16 steps (twice, if those still gain over 30), in PBEsol from the ground state's orbitals, and then in each other functional from the last one's. That aims at the state which grows out of the ground state, though where the hole pulls an empty level down, electrons can drift into it. Charges are Bader's, from critic2, and count the hole's own. They're only a rough guide to a shift, since a hole makes its atom's basin swell, and the border between two atoms of one element moves easily. So a species' gain of Bader electrons overstates what the hole draws from the slab, most of all where its atom is bonded to the surface. A bond here is a distance within about 0.4 Å of the sum of two covalent radii.", "scale": "The calculation gives only differences, so each functional is made to match one measured line of each element, which no shift depends on: In 3d5/2 at 443.9 eV from the Fermi level in indium (as given by the X-Ray Data Booklet), with HSE06 made to match r²SCAN on InMe3 gas instead; C 1s at 290.84 eV in CH4 gas (as given by Wang and Chong, 2025); O 1s at 539.9 eV in H2O gas (as given by Ozaki et al., 2016); Al 2p3/2 at 72.7 eV from the Fermi level in aluminium (as given by Preobrajenski et al., 2021), with HSE06 made to match r²SCAN on AlCl3 gas instead. ", "known_errors": "Our lab check was on OH, water and small molecules on oxides, half of them on TiO₂. r²SCAN missed 14 measured shifts between two lines of one element in one sample by 0.30 eV on average, or 11% of their mean size (HSE06 by 0.31 eV and PBEsol by 0.29 eV), and by 1.1 at most, and had the right sign in 14 of the 14 of 0.2 eV or more. It missed 4 distances between lines of unlike elements by 0.34 eV on average, or 0.16% (HSE06 by 0.26 eV and PBEsol by 0.53 eV), and by 0.5 at most. That met our own marks. It had no case like this one, with such a species on this sort of substrate, so these values' errors may be larger. The scale of In and Al is set in a metallic crystal, and carries over to other materials less well. On such scales r²SCAN's binding energies of gases were off from measurements by -0.1 to +0.1 eV for Sn, -1.2 to -0.3 eV for Ti, -1.1 to -0.3 eV for Cr, +0.3 to +0.4 eV for Fe and +0.2 to +0.9 eV for Co (at most 0.3%), and no other element was tested. A distance between such a line and another element's has that error too, and shifts between like compounds should be surer. On the molecules by which we chose the PAW files, r²SCAN's shifts differed on average from those of all-electron PySCF, whose whole core relaxes, by 0.04 eV for In (2%; 3 molecules; 0.08 eV in the final-state part alone), 0.05 eV for C (1%; 10 molecules; 0.03 eV in the final-state part alone), 0.03 eV for O (2%; 8 molecules; 0.05 eV in the final-state part alone) and 0.15 eV for Al (6%; 6 molecules; 0.09 eV in the final-state part alone). In tests on a few insulators and semiconductors, a line moved by 0.03 eV on average and 0.16 at most with the holes twice as far apart, at the same coverage (21 holes, in PBEsol); by 0.03 eV on average and 0.10 at most with a thicker slab (9 holes, in PBEsol); by 0.01 eV on average and 0.08 at most with a finer k-mesh (15 holes, in PBEsol); by 0.03 eV on average and 0.13 at most with a cutoff of 600 eV and exact projectors (9 holes, in r²SCAN). Between our thin slabs of one compound, the distance of the substrate's own lines from each other varies by up to about 0.4 eV (0.7 in SrTiO₃). No shift of a surface species from a free molecule was checked against measurements, and such a one also has the error of the face's vacuum level. The lines are for this coverage, and include the field of the species in the other cells. In three PBEsol tests outside metals, a quarter of the coverage moved a line by 0.14 to 0.37 eV, or 14 to 27% of the species' change to the vacuum level. A line also depends on its structure: bonds 0.02 Å shorter moved one molecule's Hf 4f by 0.22 eV.", "substrate": {"about": "Its own lines are of a hole on one atom near the clean slab's middle, which is only 4 Å under its outermost atoms, moved by their initial-state shifts to the mean of that element's atoms there.", "binding_energy_eV": {"Al 2p3/2": {"r²SCAN": 77.52, "HSE06": 77.42, "PBEsol": 77.28}, "O 1s": {"r²SCAN": 534.24, "HSE06": 534.16, "PBEsol": 534.34}}, "standard_deviation_of_those_atoms'_levels_in_r²SCAN_eV": {"Al": 0.13, "O": 0.04}, "electronic_permittivity_in_the_slab's_middle_in_r²SCAN": 3.1, "change_of_the_vacuum_level_from_the_clean_face's_in_r²SCAN_eV": 0.5}, "lines": [{"line": "In 3d5/2", "atom": "In1", "which_is": "In in InEt3, bonded to 3 C, and to O of the surface", "atoms_like_it_with_itself": 1, "bond_lengths_ang": {"C": [2.21, 2.21, 2.22], "surface O": [2.34]}, "height_over_the_clean_face's_outermost_heavy_atom_ang": 2.4, "binding_energy_eV": {"r²SCAN": 448.19, "HSE06": 448.19, "PBEsol": 448.16}, "shifts": [{"from": "free InEt3's In bonded to 3 C", "eV": {"r²SCAN": -1.94, "HSE06": -1.94, "PBEsol": -1.96}, "initial-state_part_in_r²SCAN_eV": -1.02, "final-state_part_in_r²SCAN_eV": -0.92}], "in_r²SCAN": {"bader_charge_without_and_with_the_hole_e": [1.24, 1.58], "species'_gain_of_bader_electrons_with_the_hole": 0.13, "correction_for_the_hole's_images_already_included_eV": 2.54}}, {"line": "C 1s", "atom": "C2", "which_is": "C in InEt3, bonded to 2 H, C and In", "atoms_like_it_with_itself": 3, "bond_lengths_ang": {"H": [1.1, 1.1], "C": [1.53], "In": [2.21]}, "height_over_the_clean_face's_outermost_heavy_atom_ang": 3.0, "binding_energy_eV": {"r²SCAN": 287.9, "HSE06": 287.94, "PBEsol": 288.04}, "shifts": [{"from": "free InEt3's C bonded to 2 H, C and In", "eV": {"r²SCAN": -1.36, "HSE06": -1.37, "PBEsol": -1.37}, "initial-state_part_in_r²SCAN_eV": -0.55, "final-state_part_in_r²SCAN_eV": -0.81}], "in_r²SCAN": {"bader_charge_without_and_with_the_hole_e": [-0.31, -1.14], "species'_gain_of_bader_electrons_with_the_hole": 0.1, "range_of_the_like_atoms'_initial-state_shifts_from_this_one_eV": [-0.19, 0.01], "correction_for_the_hole's_images_already_included_eV": 2.58}}, {"line": "C 1s", "atom": "C3", "which_is": "C in InEt3, bonded to 3 H and C", "atoms_like_it_with_itself": 3, "bond_lengths_ang": {"H": [1.09, 1.09, 1.1], "C": [1.53]}, "height_over_the_clean_face's_outermost_heavy_atom_ang": 3.1, "binding_energy_eV": {"r²SCAN": 288.91, "HSE06": 288.91, "PBEsol": 288.92}, "shifts": [{"from": "free InEt3's C bonded to 3 H and C", "eV": {"r²SCAN": -1.35, "HSE06": -1.36, "PBEsol": -1.36}, "initial-state_part_in_r²SCAN_eV": -0.5, "final-state_part_in_r²SCAN_eV": -0.85}], "in_r²SCAN": {"bader_charge_without_and_with_the_hole_e": [0.03, -1.07], "species'_gain_of_bader_electrons_with_the_hole": 0.08, "range_of_the_like_atoms'_initial-state_shifts_from_this_one_eV": [-0.01, 0.1], "correction_for_the_hole's_images_already_included_eV": 2.61}}, {"line": "O 1s", "atom": "O4", "which_is": "surface O bonded to H and 2 Al, and to In of the species", "atoms_like_it_with_itself": 1, "bond_lengths_ang": {"H": [0.98], "Al": [1.86, 2.03], "species In": [2.34]}, "hydrogen_bonds": ["donated to O, 2.06 Å from the H", "donated to O, 2.04 Å from the H"], "height_over_the_clean_face's_outermost_heavy_atom_ang": 0.1, "binding_energy_eV": {"r²SCAN": 535.8, "HSE06": 535.75, "PBEsol": 535.78}, "shifts": [{"from": "the substrate's own line", "eV": {"r²SCAN": 1.56, "HSE06": 1.59, "PBEsol": 1.44}, "initial-state_part_in_r²SCAN_eV": 1.32, "final-state_part_in_r²SCAN_eV": 0.24}], "in_r²SCAN": {"bader_charge_without_and_with_the_hole_e": [-1.49, -0.99], "correction_for_the_hole's_images_already_included_eV": 2.32}}], "agreement_of_the_functionals": {"shifts_whose_sign_they_agree_on": 4, "shifts_whose_sign_they_disagree_on": 0, "their_mean_span": "0.05 eV, or 3% of the shifts' mean size"}, "clean_face's_top_atoms'_binding_energies_in_r²SCAN_eV": ["O bonded to H and 2 Al, 0.0 Å deep: 535.89", "O bonded to 4 Al, 2.2 Å deep: 534.48"], "structure": {"about": "In Å, with z along the outward normal. The atoms with lines are numbered, and the rest of the species and the slab's nearest atoms follow.", "cell_ang": [[12.576, 0.0, 0.0], [-6.288, 10.891, 0.0], [0.0, 0.0, 21.0]], "atoms": ["In1 0.00 0.00 0.00", "C2 0.99 -1.89 0.59", "C3 -2.87 -1.18 0.74", "O4 0.03 0.14 -2.34", "C -2.14 0.15 0.59", "H -3.88 -1.07 1.15", "H -2.33 -1.85 1.41", "H -2.96 -1.72 -0.21", "H -2.04 0.62 1.58", "H -2.75 0.87 0.02", "C 0.31 3.06 0.79", "C 1.15 1.79 0.58", "H -0.48 2.89 1.53", "H 0.91 3.90 1.16", "H -0.19 3.41 -0.12", "H 1.63 1.52 1.53", "H 1.98 1.97 -0.11", "C 2.48 -1.73 0.92", "H 3.10 -1.51 0.04", "H 2.65 -0.91 1.62", "H 2.91 -2.63 1.37", "H 0.45 -2.18 1.50", "H 0.85 -2.73 -0.09", "H 0.77 0.77 -2.44", "H -2.44 -0.05 -1.55", "Al 0.38 -1.40 -3.32", "H 2.09 -1.73 -1.56", "H 1.20 2.95 -1.56", "H -0.38 -2.78 -1.57", "Al -1.43 0.68 -3.65", "H -2.87 -2.36 -2.39", "H -1.46 1.96 -1.53", "H -4.86 -1.23 -1.57", "H 3.18 0.32 -1.57", "O -3.62 -2.97 -2.41", "O -1.66 2.15 -2.45", "O -2.57 -0.29 -2.48", "O -0.99 -0.92 -4.54", "O 1.02 2.79 -2.49", "H 1.62 -3.92 -2.39", "O 1.50 -0.44 -4.55", "O -0.75 -2.50 -2.41", "O 1.92 -1.87 -2.49", "O -0.93 4.80 -2.40", "O -0.24 1.81 -4.55", "O 4.46 -1.42 -2.40", "O 2.83 0.59 -2.42"]}, "run_times": ["the ground state of a slab in VASP, in PBEsol and then r²SCAN and then HSE06, with its answer to a field (176 atoms): 1,806 s on 16 vCPUs (AMD EPYC).", "a core hole of a slab in VASP, in PBEsol and then r²SCAN and then HSE06, 4 runs (176 atoms): 883 to 1,481 s each on 16 vCPUs (AMD EPYC, Intel Xeon)."]}